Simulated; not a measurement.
{"formula": "CuNpO4", "space_group": "P2_1/c", "property": "effective masses", "method": {"name": "r²SCAN without spin–orbit coupling or phonons, as the bare bands' conductivity masses, averaged over each edge's carriers at 300 K", "program": "The DFT code and BoltzTraP2 26.3.1"}, "notes": ["A carrier's mass is the harmonic mean over directions.", "The distance to the next band is the least at one k-point, among the states within 0.1 eV of the edge.", "The moments are held in their order, which a real crystal may have lost at 300 K. Another order, even of nearly the same energy, can halve or double a heavy mass.", "In reality an actinide's 5f bands are much changed by spin–orbit coupling and by correlation, which are left out, so the figures for any edge that is made of them are only a rough guide.", "Coordinates of k are in the reciprocal axes of the conventional cell.", "The remaining notes are on the crystal's structure and ground state.", "A partly filled 5f shell has several states in r²SCAN, and a calculation can end in one that is up to 0.1 eV per atom above the lowest, with another gap and another ranking of the magnetic orders.", "The ground state's moments on neptunium are the spins alone, without the orbital moments that spin–orbit coupling brings. The real moments on neptunium, and their order, may be quite different, or they may vanish.", "r²SCAN puts the filled 5f levels of neptunium too high and the empty ones too low, so the real gap may be much wider than r²SCAN's, as it was by 1.5 to 2 eV in our tests of three dioxides.", "With spin–orbit coupling a gap in r²SCAN is usually too narrow, so it needn't be nearer the real one than the gap without.", "r²SCAN can choose the wrong magnetic order, or give one to a crystal that really has none."], "caution": "Some of these results are doubtful; see the notes after them.", "values": {"electron_mass_mₑ": 2.4, "electron_masses_by_direction_mₑ": {"at 10° from a": 1.6, "along b": 2.0, "at 10° from the normal to the ab plane": 7.5}, "electron_density_of_states_mass_mₑ": 2.7, "effective_density_of_conduction_states_at_300_K_per_cm3": 1.1e+20, "conduction_bottom_at": "zone-boundary point k = (0, 0.5, 0.5)", "distance_to_the_next_conduction_band_of_its_spin_eV": 0.38, "hole_mass_mₑ": 3.3, "hole_masses_by_direction_mₑ": {"at 17° from the normal to the bc plane": 2.5, "along b": 3.4, "at 17° from c": 4.5}, "hole_density_of_states_mass_mₑ": 3.6, "effective_density_of_valence_states_at_300_K_per_cm3": 1.7e+20, "valence_top_at": "zone-boundary point k = (0.5, 0, 0)", "distance_to_the_next_valence_band_of_its_spin_eV": 0.08}, "structure": {"cell": {"a": 5.426, "b": 4.967, "c": 6.164, "beta": 111.75}, "sites": [["Cu", "2a", 0, 0, 0], ["Np", "2d", 0.5, 0, 0.5], ["O", "4e", 0.1884, 0.205, 0.4245], ["O", "4e", 0.3294, 0.6822, 0.6612]], "relaxed_in": "r²SCAN", "starting_structure": "a calculated one, made by putting other elements into a structure from the Materials Project or the Crystallography Open Database and relaxing it with the learned potential PET-OMat"}, "ground_state": {"method": "r²SCAN", "program": "dft", "energy_above_hull_meV_per_atom": 0, "magnetic_order": "antiferromagnetic"}, "notes_on_the_results": {"notes": ["The gap of these bands, 1.03 eV, is well under HSE06's, 2.90, so their edges may be other states than the real ones, or have other shapes."], "on_the_method": {"known_error": "We have no test on magnets or on bands as narrow as its holes', whose masses depend strongly on the functional, and whose real carriers often hop as small polarons."}}, "run_times": {"this_property": ["r²SCAN single point with band energies, 5 runs (12 atoms, 240 k-points, spin-polarised): from 35 s (bands at 265 k-points) to 1.7 min (bands at 320 k-points) on 16 vCPUs (AMD EPYC), summing to 4.5 min.", "BoltzTraP2, band interpolation and Boltzmann transport (12 atoms, 10 bands, 688 irreducible k-points): 15 s on 4 vCPUs (AMD EPYC).", "Together these used 74 vCPU-minutes."]}}